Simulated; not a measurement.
{"material": "amorphous Ga₀.₆Zr₀.₄O₁.₂₄N₀.₃₁ on Si", "family": "amorphous insulators on silicon, germanium and other cubic channels", "design": {"channel": "Si", "host": "Ga", "guest": "Zr", "share": 0.4, "nitrogen": 0.2}, "what": "one periodic stack of amorphous Ga₀.₆Zr₀.₄O₁.₂₄N₀.₃₁ and Si(001), with two interfaces", "formula": "Ga30Zr20N18O74Si88", "method": "A stack is periodic, with two abrupt interfaces on Si(001), and has no native oxide, interlayer, hydrogen or fixed charge. The insulator has just enough extra anions to take the electrons of the faces' cut bonds. The insulator was melted and quenched between the faces by the learned potential PET-MAD, with every mass set to 25 u, under restraints that keep the channel whole, its back bonds free of anions, the anions apart and the film unpolarised. Then r²SCAN relaxed it for up to about eight steps at one k-point, with the channel's inner planes held, and lined up the two sides by the potentials at their atoms. The insulator's edges are medians over 6 cells of the glass alone, which PET-MAD quenched and r²SCAN relaxed. They are from PBE0 with 1/ε∞ of exact exchange, in one snapshot of PET-MAD's zero-point and 300 K vibrations. The channel's edges are HSE06's at r²SCAN's lattice, with the valence edge raised as spin–orbit coupling raises r²SCAN's. The code is our DFT code, but for the channel's lattice and spin–orbit shift and the glass's ε∞, which are VASP's.", "check_against_measurements": {"summary": "This method failed its check, against internal photoemission from one group on 12 channels and photoemission from seven groups on silicon. Between channels, a change in the insulator's conduction edge over the channel's valence edge was 0.68 eV off (root mean square), where 0.5 was allowed and predicting no change gives 0.70. A change of insulator was 0.69 eV off for electrons, against 0.64, and 0.87 for holes, against 0.92. Without silica, both were about twice as far off as predicting no change. Against internal photoemission, the conduction edges of insulators other than silica lay 0.5 eV too low on silicon, on average, and 0.5 eV too high on germanium. Barriers for holes were 0.7 eV too high on average, and Al₂O₃'s and HfO₂'s on silicon 0.9 to 2.3 eV too high. Nine of the alloy channels weren't compared, SiGe among them. The channel's gap, which the barrier for electrons subtracts, is unchecked, as are the density, the permittivity and the bonds.", "properties": {}}, "caveats": ["The potential feels no long-range field, and it sets where the ions near the interface end up, and so the interface's dipole. Melting eight pairs again in r²SCAN moved their mean barriers by up to 0.7 eV, and the standard errors leave that out.", "A stack has a gap if r²SCAN gives it over 0.3 eV at its one k-point. The others are averaged in, and the mean is unsound if they are the majority.", "By our own rule, a cell is partly crystallised if its cations' strongest Bragg peak is over half a perfect crystal's. Glassy ones have 0.15 to 0.4 of it, and some lie between.", "The hybrid's gaps of these glasses can miss those of real films by about 2 eV either way. Silica's is 9.9 eV against a measured 8.9 (Afanas'ev and Stesmans, 2000)."], "this_stack": {"electron_barrier_ev": -0.237, "hole_barrier_ev": 3.507, "r2scan_gap_at_one_k_point_ev": 0.482}, "mean_of_all_stacks": {"electron_barrier_ev": 0.492, "hole_barrier_ev": 2.775, "percent_with_a_gap": 60.0}, "partly_crystallised": false, "strongest_bragg_peak_of_the_cations": 0.205, "mean_atom_of_the_channel_faces": {"bonds_to_insulator_anions": 2.0, "bonds_to_insulator_cations": 0.062, "bonds_along_the_face": 0.0, "share_with_under_four_bonds": 0.0}, "largest_force_left_ev_angstrom": 0.106, "quench_ps": 14.4, "structure_from_learned_potential": {"lattice_angstrom": [[10.88, 0.0, 0.0], [0.0, 10.88, 0.0], [0.0, 0.0, 31.378]], "sites_fractional": [["Si", 0.0288, 0.0054, 0.4401], ["Si", 0.226, 0.2108, 0.4446], ["Si", 0.9696, 0.494, 0.435], ["Si", 0.2674, 0.7712, 0.432], ["Si", 0.4763, 0.9728, 0.4325], ["Si", 0.7669, 0.2852, 0.434], ["Si", 0.5161, 0.535, 0.4388], ["Si", 0.7293, 0.7335, 0.425], ["Si", 0.1235, 0.3696, 0.3989], ["Si", 0.3672, 0.1232, 0.3932], ["Si", 0.1274, 0.8797, 0.3887], ["Si", 0.3717, 0.6237, 0.3912], ["Si", 0.6169, 0.3822, 0.3922], ["Si", 0.877, 0.1227, 0.3975], ["Si", 0.6179, 0.8765, 0.3862], ["Si", 0.8737, 0.6239, 0.3854], ["Si", 0.0002, 0.2484, 0.3508], ["Si", 0.2514, 0.0025, 0.346], ["Si", 0.0022, 0.7526, 0.3462], ["Si", 0.2458, 0.4929, 0.3503], ["Si", 0.4962, 0.2492, 0.3494], ["Si", 0.7536, 0.0041, 0.3487], ["Si", 0.495, 0.7462, 0.3455], ["Si", 0.7445, 0.4974, 0.3455], ["Si", 0.125, 0.125, 0.3034], ["Si", 0.375, 0.375, 0.3034], ["Si", 0.125, 0.625, 0.3034], ["Si", 0.375, 0.875, 0.3034], ["Si", 0.625, 0.125, 0.3034], ["Si", 0.875, 0.375, 0.3034], ["Si", 0.625, 0.625, 0.3034], ["Si", 0.875, 0.875, 0.3034], ["Si", 0.0, 0.0, 0.26], ["Si", 0.25, 0.25, 0.26], ["Si", 0.0, 0.5, 0.26], ["Si", 0.25, 0.75, 0.26], ["Si", 0.5, 0.0, 0.26], ["Si", 0.75, 0.25, 0.26], ["Si", 0.5, 0.5, 0.26], ["Si", 0.75, 0.75, 0.26], ["Si", 0.125, 0.375, 0.2167], ["Si", 0.375, 0.125, 0.2167], ["Si", 0.125, 0.875, 0.2167], ["Si", 0.375, 0.625, 0.2167], ["Si", 0.625, 0.375, 0.2167], ["Si", 0.875, 0.125, 0.2167], ["Si", 0.625, 0.875, 0.2167], ["Si", 0.875, 0.625, 0.2167], ["Si", 0.0, 0.25, 0.1734], ["Si", 0.25, 0.0, 0.1734], ["Si", 0.0, 0.75, 0.1734], ["Si", 0.25, 0.5, 0.1734], ["Si", 0.5, 0.25, 0.1734], ["Si", 0.75, 0.0, 0.1734], ["Si", 0.5, 0.75, 0.1734], ["Si", 0.75, 0.5, 0.1734], ["Si", 0.125, 0.125, 0.13], ["Si", 0.375, 0.375, 0.13], ["Si", 0.125, 0.625, 0.13], ["Si", 0.375, 0.875, 0.13], ["Si", 0.625, 0.125, 0.13], ["Si", 0.875, 0.375, 0.13], ["Si", 0.625, 0.625, 0.13], ["Si", 0.875, 0.875, 0.13], ["Si", 0.9949, 0.999, 0.0831], ["Si", 0.2536, 0.2481, 0.0877], ["Si", 0.992, 0.5046, 0.0878], ["Si", 0.2485, 0.7553, 0.0868], ["Si", 0.5018, 0.9942, 0.0832], ["Si", 0.7493, 0.2504, 0.087], ["Si", 0.4966, 0.5016, 0.0853], ["Si", 0.7483, 0.7543, 0.0867], ["Si", 0.1266, 0.382, 0.0497], ["Si", 0.3738, 0.1245, 0.0414], ["Si", 0.1248, 0.8678, 0.0395], ["Si", 0.3717, 0.6346, 0.0429], ["Si", 0.6274, 0.3741, 0.0434], ["Si", 0.864, 0.1299, 0.0398], ["Si", 0.6296, 0.8657, 0.0376], ["Si", 0.861, 0.6235, 0.0432], ["Si", 0.0214, 0.249, 0.0053], ["Si", 0.2183, 0.0313, 0.9983], ["Si", 0.0158, 0.7117, 0.0012], ["Si", 0.2292, 0.5172, 0.0043], ["Si", 0.5204, 0.2341, 0.0009], ["Si", 0.7231, 0.0221, 0.9937], ["Si", 0.5215, 0.714, 0.9944], ["Si", 0.7211, 0.5147, 0.9964], ["Ga", 0.084, 0.0698, 0.7392], ["O", 0.2724, 0.726, 0.6643], ["O", 0.9681, 0.1186, 0.889], ["O", 0.4737, 0.7885, 0.9521], ["O", 0.3752, 0.8682, 0.4461], ["Zr", 0.7412, 0.7559, 0.8295], ["N", 0.6481, 0.3452, 0.6398], ["O", 0.9915, 0.5811, 0.4764], ["N", 0.3713, 0.2032, 0.6217], ["O", 0.7546, 0.0254, 0.5198], ["O", 0.5477, 0.3281, 0.8578], ["Ga", 0.9261, 0.6645, 0.6761], ["Ga", 0.1239, 0.0357, 0.5267], ["O", 0.22, 0.4248, 0.7228], ["O", 0.2184, 0.468, 0.6418], ["N", 0.1289, 0.1016, 0.4681], ["O", 0.2315, 0.463, 0.8207], ["O", 0.821, 0.4744, 0.9586], ["Ga", 0.852, 0.4775, 0.8217], ["O", 0.5552, 0.763, 0.5317], ["Ga", 0.1122, 0.1632, 0.922], ["N", 0.6964, 0.9835, 0.7357], ["O", 0.1802, 0.2031, 0.8669], ["O", 0.9098, 0.3677, 0.6987], ["O", 0.7335, 0.3728, 0.7984], ["O", 0.4692, 0.5311, 0.488], ["O", 0.7585, 0.2395, 0.5735], ["Ga", 0.5542, 0.1469, 0.9224], ["O", 0.7784, 0.7985, 0.4679], ["O", 0.6332, 0.6279, 0.4405], ["Ga", 0.204, 0.5834, 0.6856], ["Zr", 0.0389, 0.7403, 0.5052], ["O", 0.4437, 0.2659, 0.7067], ["O", 0.1734, 0.9627, 0.6311], ["Zr", 0.8829, 0.5855, 0.5804], ["N", 0.2213, 0.0435, 0.944], ["O", 0.7572, 0.4935, 0.5496], ["N", 0.5863, 0.5762, 0.9748], ["O", 0.0166, 0.7365, 0.6326], ["O", 0.6915, 0.1516, 0.887], ["O", 0.1003, 0.8849, 0.8815], ["Ga", 0.555, 0.4941, 0.8488], ["O", 0.4004, 0.9478, 0.7245], ["N", 0.053, 0.608, 0.7157], ["O", 0.7082, 0.5728, 0.8484], ["Zr", 0.6294, 0.3808, 0.5722], ["Ga", 0.5903, 0.9154, 0.6325], ["O", 0.8902, 0.8701, 0.7957], ["Ga", 0.6263, 0.6108, 0.6536], ["N", 0.9708, 0.3666, 0.783], ["O", 0.1767, 0.719, 0.8038], ["O", 0.4143, 0.9031, 0.6249], ["Ga", 0.999, 0.7682, 0.9019], ["O", 0.9573, 0.7575, 0.9571], ["Ga", 0.825, 0.3994, 0.6479], ["O", 0.9036, 0.6355, 0.8064], ["O", 0.8656, 0.771, 0.7169], ["Ga", 0.5197, 0.962, 0.8407], ["N", 0.562, 0.5279, 0.7024], ["O", 0.9977, 0.9085, 0.4793], ["Ga", 0.4605, 0.4715, 0.943], ["N", 0.6902, 0.2317, 0.7269], ["Ga", 0.7672, 0.0916, 0.6915], ["N", 0.4351, 0.5491, 0.8884], ["Zr", 0.3541, 0.2589, 0.5443], ["Zr", 0.8155, 0.0782, 0.5793], ["O", 0.9307, 0.3932, 0.8694], ["Ga", 0.2001, 0.5097, 0.5838], ["O", 0.8808, 0.0678, 0.6453], ["O", 0.111, 0.1297, 0.0108], ["O", 0.9464, 0.4066, 0.6033], ["O", 0.4388, 0.4191, 0.5621], ["O", 0.5734, 0.5788, 0.5978], ["Ga", 0.6985, 0.8181, 0.7202], ["O", 0.1062, 0.1191, 0.7952], ["Zr", 0.9759, 0.458, 0.9279], ["Ga", 0.8362, 0.2957, 0.7496], ["O", 0.2755, 0.0822, 0.5532], ["O", 0.0698, 0.6074, 0.8914], ["N", 0.6057, 0.1174, 0.979], ["Zr", 0.2256, 0.6138, 0.8561], ["Zr", 0.5261, 0.0949, 0.7318], ["O", 0.6927, 0.2584, 0.4775], ["Ga", 0.0345, 0.4435, 0.7344], ["O", 0.3008, 0.4662, 0.963], ["N", 0.0393, 0.2975, 0.9524], ["Zr", 0.0012, 0.7479, 0.7671], ["N", 0.5896, 0.7797, 0.6728], ["Ga", 0.0447, 0.0711, 0.6277], ["O", 0.1979, 0.1512, 0.7088], ["Ga", 0.4742, 0.7147, 0.8999], ["Zr", 0.0056, 0.2328, 0.8342], ["Zr", 0.29, 0.8524, 0.7711], ["O", 0.5355, 0.0151, 0.4774], ["O", 0.4824, 0.5088, 0.7932], ["O", 0.1019, 0.5892, 0.9846], ["O", 0.9179, 0.1004, 0.7348], ["Zr", 0.1698, 0.7809, 0.6048], ["O", 0.6517, 0.7287, 0.7696], ["Zr", 0.3365, 0.4015, 0.7751], ["Ga", 0.6262, 0.13, 0.5035], ["O", 0.8689, 0.7445, 0.5462], ["Ga", 0.2631, 0.1243, 0.8207], ["O", 0.7861, 0.9818, 0.9481], ["O", 0.872, 0.3856, 0.4477], ["O", 0.2009, 0.7266, 0.4756], ["O", 0.1265, 0.8681, 0.5497], ["Ga", 0.8164, 0.0126, 0.7776], ["N", 0.3317, 0.9612, 0.8238], ["O", 0.1074, 0.2282, 0.6366], ["O", 0.3869, 0.7132, 0.7426], ["N", 0.6063, 0.0671, 0.6622], ["O", 0.2997, 0.6498, 0.5764], ["O", 0.6992, 0.9524, 0.8362], ["Ga", 0.5971, 0.3636, 0.7005], ["O", 0.5528, 0.7887, 0.8545], ["O", 0.8422, 0.1416, 0.8181], ["N", 0.0072, 0.1134, 0.5669], ["Zr", 0.8195, 0.0096, 0.8871], ["O", 0.123, 0.8988, 0.7465], ["O", 0.5372, 0.2092, 0.5463], ["O", 0.4595, 0.0366, 0.8917], ["Ga", 0.5324, 0.6194, 0.7504], ["Ga", 0.3199, 0.0392, 0.6096], ["O", 0.5444, 0.0952, 0.7977], ["O", 0.0721, 0.6142, 0.5636], ["O", 0.4895, 0.2976, 0.9513], ["Ga", 0.4133, 0.8102, 0.6837], ["Zr", 0.656, 0.2223, 0.8261], ["O", 0.3116, 0.2653, 0.4832], ["Zr", 0.2603, 0.2803, 0.671], ["O", 0.1831, 0.3573, 0.5595], ["O", 0.7057, 0.9174, 0.5901], ["Ga", 0.5386, 0.2021, 0.6362], ["Zr", 0.4635, 0.6136, 0.5473], ["O", 0.8488, 0.8142, 0.8801], ["O", 0.3482, 0.234, 0.7899], ["Zr", 0.716, 0.8394, 0.5257], ["Ga", 0.0448, 0.282, 0.5829], ["O", 0.3085, 0.7588, 0.8876], ["Zr", 0.2698, 0.9371, 0.8917], ["N", 0.8045, 0.5796, 0.6443]]}, "structure_after_r2scan": {"lattice_angstrom": [[10.88, 0.0, 0.0], [0.0, 10.88, 0.0], [0.0, 0.0, 31.378]], "sites_fractional": [["Si", 0.0329, 0.0086, 0.4391], ["Si", 0.2336, 0.2125, 0.4423], ["Si", 0.9745, 0.4915, 0.433], ["Si", 0.2709, 0.7724, 0.4302], ["Si", 0.4809, 0.9706, 0.4314], ["Si", 0.7719, 0.2844, 0.4335], ["Si", 0.5223, 0.5358, 0.4371], ["Si", 0.7359, 0.7316, 0.4241], ["Si", 0.1292, 0.3698, 0.3986], ["Si", 0.3724, 0.1223, 0.3926], ["Si", 0.1281, 0.8795, 0.3886], ["Si", 0.3752, 0.6236, 0.3909], ["Si", 0.6207, 0.3811, 0.3924], ["Si", 0.879, 0.1221, 0.3976], ["Si", 0.6231, 0.875, 0.3862], ["Si", 0.8774, 0.6216, 0.3845], ["Si", 0.0021, 0.2493, 0.3506], ["Si", 0.2526, 0.0028, 0.3457], ["Si", 0.0031, 0.7528, 0.3457], ["Si", 0.2479, 0.4943, 0.3495], ["Si", 0.4986, 0.2503, 0.3488], ["Si", 0.7548, 0.0047, 0.3481], ["Si", 0.4971, 0.7473, 0.3454], ["Si", 0.7451, 0.4976, 0.3451], ["Si", 0.125, 0.125, 0.3034], ["Si", 0.375, 0.375, 0.3034], ["Si", 0.125, 0.625, 0.3034], ["Si", 0.375, 0.875, 0.3034], ["Si", 0.625, 0.125, 0.3034], ["Si", 0.875, 0.375, 0.3034], ["Si", 0.625, 0.625, 0.3034], ["Si", 0.875, 0.875, 0.3034], ["Si", 0.0, 0.0, 0.26], ["Si", 0.25, 0.25, 0.26], ["Si", 0.0, 0.5, 0.26], ["Si", 0.25, 0.75, 0.26], ["Si", 0.5, 0.0, 0.26], ["Si", 0.75, 0.25, 0.26], ["Si", 0.5, 0.5, 0.26], ["Si", 0.75, 0.75, 0.26], ["Si", 0.125, 0.375, 0.2167], ["Si", 0.375, 0.125, 0.2167], ["Si", 0.125, 0.875, 0.2167], ["Si", 0.375, 0.625, 0.2167], ["Si", 0.625, 0.375, 0.2167], ["Si", 0.875, 0.125, 0.2167], ["Si", 0.625, 0.875, 0.2167], ["Si", 0.875, 0.625, 0.2167], ["Si", 0.0, 0.25, 0.1734], ["Si", 0.25, 0.0, 0.1734], ["Si", 0.0, 0.75, 0.1734], ["Si", 0.25, 0.5, 0.1734], ["Si", 0.5, 0.25, 0.1734], ["Si", 0.75, 0.0, 0.1734], ["Si", 0.5, 0.75, 0.1734], ["Si", 0.75, 0.5, 0.1734], ["Si", 0.125, 0.125, 0.13], ["Si", 0.375, 0.375, 0.13], ["Si", 0.125, 0.625, 0.13], ["Si", 0.375, 0.875, 0.13], ["Si", 0.625, 0.125, 0.13], ["Si", 0.875, 0.375, 0.13], ["Si", 0.625, 0.625, 0.13], ["Si", 0.875, 0.875, 0.13], ["Si", 0.9972, 0.9993, 0.0836], ["Si", 0.2531, 0.2481, 0.0871], ["Si", 0.9956, 0.5015, 0.0873], ["Si", 0.2515, 0.7523, 0.0878], ["Si", 0.502, 0.9955, 0.0834], ["Si", 0.7512, 0.2482, 0.0869], ["Si", 0.4982, 0.5007, 0.0853], ["Si", 0.7492, 0.7538, 0.0867], ["Si", 0.1297, 0.3811, 0.0468], ["Si", 0.3748, 0.1254, 0.0404], ["Si", 0.1298, 0.8677, 0.0417], ["Si", 0.3739, 0.6349, 0.043], ["Si", 0.6303, 0.3739, 0.0436], ["Si", 0.8674, 0.1287, 0.0392], ["Si", 0.6309, 0.8683, 0.0377], ["Si", 0.8669, 0.625, 0.0438], ["Si", 0.0246, 0.244, 0.0034], ["Si", 0.2232, 0.0232, 0.9982], ["Si", 0.0214, 0.7168, 0.0029], ["Si", 0.2332, 0.521, 0.0026], ["Si", 0.5241, 0.2327, 0.0007], ["Si", 0.7264, 0.0209, 0.9938], ["Si", 0.5213, 0.7206, 0.9955], ["Si", 0.7274, 0.517, 0.9987], ["Ga", 0.0924, 0.0746, 0.7386], ["O", 0.283, 0.7207, 0.6632], ["O", 0.9814, 0.1012, 0.8885], ["O", 0.4731, 0.7892, 0.9508], ["O", 0.3773, 0.8693, 0.4457], ["Zr", 0.7541, 0.7534, 0.8268], ["N", 0.6599, 0.3412, 0.6391], ["O", 0.9956, 0.58, 0.4745], ["N", 0.3791, 0.1966, 0.6194], ["O", 0.7616, 0.0217, 0.5191], ["O", 0.5518, 0.3233, 0.8505], ["Ga", 0.9342, 0.6569, 0.6731], ["Ga", 0.1268, 0.0289, 0.5231], ["O", 0.2391, 0.4328, 0.7238], ["O", 0.2266, 0.463, 0.6404], ["N", 0.1349, 0.1054, 0.4656], ["O", 0.2266, 0.4907, 0.828], ["O", 0.8215, 0.4724, 0.9588], ["Ga", 0.871, 0.4727, 0.8183], ["O", 0.5655, 0.756, 0.5314], ["Ga", 0.1227, 0.1531, 0.9228], ["N", 0.709, 0.9788, 0.7331], ["O", 0.1889, 0.1974, 0.8674], ["O", 0.9213, 0.3643, 0.6977], ["O", 0.7508, 0.3662, 0.7956], ["O", 0.4738, 0.5278, 0.4865], ["O", 0.7677, 0.2333, 0.5743], ["Ga", 0.5609, 0.1473, 0.9218], ["O", 0.7936, 0.7955, 0.4666], ["O", 0.638, 0.6304, 0.4419], ["Ga", 0.2157, 0.5781, 0.6848], ["Zr", 0.0428, 0.7376, 0.5027], ["O", 0.464, 0.2511, 0.6992], ["O", 0.1844, 0.9552, 0.6294], ["Zr", 0.8941, 0.5796, 0.5784], ["N", 0.2299, 0.0243, 0.9424], ["O", 0.7642, 0.4877, 0.5493], ["N", 0.5934, 0.584, 0.9795], ["O", 0.0257, 0.7234, 0.6292], ["O", 0.6942, 0.1537, 0.8845], ["O", 0.1272, 0.8401, 0.8777], ["Ga", 0.5766, 0.4898, 0.8487], ["O", 0.4102, 0.9471, 0.7201], ["N", 0.0609, 0.6038, 0.7127], ["O", 0.7298, 0.5697, 0.8432], ["Zr", 0.6373, 0.3744, 0.5712], ["Ga", 0.6017, 0.9103, 0.6301], ["O", 0.8958, 0.8643, 0.7921], ["Ga", 0.6353, 0.6037, 0.6519], ["N", 0.9887, 0.3602, 0.7819], ["O", 0.1788, 0.7285, 0.796], ["O", 0.4264, 0.8993, 0.6224], ["Ga", 0.995, 0.7713, 0.9059], ["O", 0.9657, 0.7845, 0.9611], ["Ga", 0.8355, 0.3932, 0.6464], ["O", 0.9236, 0.632, 0.8022], ["O", 0.8736, 0.7695, 0.7119], ["Ga", 0.5291, 0.9606, 0.8377], ["N", 0.5747, 0.5243, 0.7022], ["O", 0.0073, 0.9179, 0.4817], ["Ga", 0.4752, 0.4727, 0.9468], ["N", 0.7028, 0.2264, 0.7259], ["Ga", 0.7793, 0.0872, 0.6893], ["N", 0.4879, 0.5428, 0.8937], ["Zr", 0.3625, 0.2516, 0.542], ["Zr", 0.825, 0.0723, 0.5778], ["O", 0.9369, 0.3842, 0.8675], ["Ga", 0.2073, 0.5037, 0.5817], ["O", 0.8942, 0.0605, 0.6445], ["O", 0.1095, 0.1203, 0.0033], ["O", 0.9569, 0.4, 0.6019], ["O", 0.4483, 0.4121, 0.5603], ["O", 0.578, 0.57, 0.5973], ["Ga", 0.7074, 0.8135, 0.7175], ["O", 0.1183, 0.1154, 0.7951], ["Zr", 0.9737, 0.4508, 0.9271], ["Ga", 0.8551, 0.283, 0.7482], ["O", 0.2804, 0.076, 0.5507], ["O", 0.0481, 0.6075, 0.893], ["N", 0.6093, 0.1164, 0.9784], ["Zr", 0.1948, 0.6534, 0.8552], ["Zr", 0.541, 0.0878, 0.7277], ["O", 0.7017, 0.2574, 0.4781], ["Ga", 0.0452, 0.4417, 0.7332], ["O", 0.3094, 0.475, 0.9613], ["N", 0.0426, 0.2908, 0.9497], ["Zr", 0.009, 0.749, 0.7614], ["N", 0.5983, 0.7745, 0.6706], ["Ga", 0.0572, 0.0649, 0.6258], ["O", 0.2066, 0.1583, 0.7091], ["Ga", 0.4991, 0.7079, 0.9], ["Zr", 0.0172, 0.2265, 0.8352], ["Zr", 0.2974, 0.8576, 0.7669], ["O", 0.5433, 0.0095, 0.4765], ["O", 0.49, 0.515, 0.7945], ["O", 0.1066, 0.5974, 0.9833], ["O", 0.9253, 0.1053, 0.7352], ["Zr", 0.1787, 0.7741, 0.6023], ["O", 0.6628, 0.7274, 0.7676], ["Zr", 0.3297, 0.4242, 0.7833], ["Ga", 0.6337, 0.1259, 0.5017], ["O", 0.8752, 0.7388, 0.5455], ["Ga", 0.2764, 0.1258, 0.8206], ["O", 0.7854, 0.9831, 0.9467], ["O", 0.8772, 0.3844, 0.4472], ["O", 0.2038, 0.7261, 0.4739], ["O", 0.1336, 0.861, 0.549], ["Ga", 0.8189, 0.0085, 0.7781], ["N", 0.3412, 0.9607, 0.822], ["O", 0.1204, 0.2218, 0.6348], ["O", 0.3978, 0.7155, 0.7421], ["N", 0.6208, 0.0615, 0.6591], ["O", 0.308, 0.6432, 0.5754], ["O", 0.7081, 0.9562, 0.8308], ["Ga", 0.6117, 0.3601, 0.7002], ["O", 0.5732, 0.7904, 0.8542], ["O", 0.8546, 0.1379, 0.8178], ["N", 0.0164, 0.1071, 0.5659], ["Zr", 0.8211, 0.0124, 0.8867], ["O", 0.1306, 0.9039, 0.7413], ["O", 0.5454, 0.2021, 0.5452], ["O", 0.47, 0.0318, 0.8898], ["Ga", 0.541, 0.6169, 0.7499], ["Ga", 0.3287, 0.0335, 0.6065], ["O", 0.5463, 0.0957, 0.7936], ["O", 0.0811, 0.6066, 0.5601], ["O", 0.4933, 0.296, 0.9513], ["Ga", 0.4232, 0.8059, 0.6806], ["Zr", 0.6648, 0.2199, 0.822], ["O", 0.3212, 0.2633, 0.4814], ["Zr", 0.2714, 0.2785, 0.6688], ["O", 0.1925, 0.3514, 0.5579], ["O", 0.7192, 0.9087, 0.5889], ["Ga", 0.5439, 0.2002, 0.6379], ["Zr", 0.4713, 0.6069, 0.5455], ["O", 0.8556, 0.8205, 0.8783], ["O", 0.3437, 0.2536, 0.7925], ["Zr", 0.7243, 0.8344, 0.5237], ["Ga", 0.0551, 0.2752, 0.5812], ["O", 0.3352, 0.7446, 0.8816], ["Zr", 0.2944, 0.924, 0.8926], ["N", 0.8126, 0.5721, 0.6422]]}, "definitions": "The barrier for holes is the channel's valence edge less the insulator's, and that for electrons is the insulator's conduction edge less the channel's. By our own rule, the glass's valence edge passes over one filled level for every 20 anions, which in oxides usually puts it 0.2 to 0.7 eV under the highest, and with nitrogen can put it further. Its conduction edge passes over up to as many empty levels that are spread over fewer than ten atoms.", "run_times": ["r²SCAN and HSE06 on the channel's crystal in our DFT code (8 atoms): 26 s on 16 vCPUs (Intel Xeon).", "melt, quench and vibrations of the glass with PET-MAD, 6 runs (115 atoms): 1,080 to 1,860 s each on 4 vCPUs (Intel Xeon).", "r²SCAN relaxation of the glass in our DFT code, 6 runs (115 atoms): 143 to 589 s each on 16 vCPUs (AMD EPYC, Intel Xeon).", "levels of the glass in our DFT code, once with HSE06 and twice with dielectric-dependent PBE0, 6 runs (115 atoms): 314 to 599 s each on 16 vCPUs (AMD EPYC, Intel Xeon).", "melt and quench of the insulator on the channel with PET-MAD, 10 runs (230 atoms): 1,176 to 1,352 s each on 16 vCPUs (AMD EPYC, Intel Xeon).", "r²SCAN relaxation of the stack in our DFT code, 10 runs (230 atoms): 109 to 415 s each on 16 vCPUs (AMD EPYC, Intel Xeon)."]}